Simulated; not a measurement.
{"series": "Permittivity and gap: anatase TiO₂ with 1 Al for Ti and 1 M for Ti in 8 formula units, in the lowest arrangement found, stress-free", "what_changes": "M", "about": "These values are gathered from the members' own records, and the series may have further members that aren't given here. A pair of members is compared in the methods that have both. The methods disagree on it if two put it in opposite orders, each by more than any stated margin, and it's otherwise too close to tell if one is within that margin. Signs are counted likewise. A percentage is null where the mean size is within the margin. Agreement between methods doesn't show that they're right.", "quantities": [{"quantity": "1000 over the mean static permittivity", "methods_and_checks": ["DFT in VASP at 0 K, in small ordered cells, from structures that the learned potential PET-MAD proposed. Each functional has its own relaxations. A ferroelectric cell's permittivity is that of one frozen domain. So a dopant or strain that makes it more polar can lower it here, and yet raise it at room temperature, by bringing the Curie point nearer. No such permittivity has a check against measurements. Of the checks against measurements that bear on such cells, r²SCAN+rVV10 passed 1 and missed 3, as the members' records say. It missed the check of changes with doping and alloying. A doped cell is one arrangement in one shape of cell, either of which can decide the sign of a change."], "members": [{"member": "P", "note": "By formal charges, its ions' shifts give a polarisation in µC/cm² of 20 in r²SCAN+rVV10, 18.7 in PBEsol and 19.4 in the LDA. Its own record lists a doubt.", "r²SCAN+rVV10": 33.0, "PBEsol": 31.8, "LDA": 35.7}, {"member": "Sb", "note": "As the cell repeats, its added Al and Sb atoms form endless sheets of sites under 4 Å apart.", "r²SCAN+rVV10": 32.2, "PBEsol": 30.1, "LDA": 34.2}, {"member": "Ta", "note": "As the cell repeats, its added Al and Ta atoms form endless sheets of sites under 4 Å apart.", "r²SCAN+rVV10": 27.5, "PBEsol": 25.3, "LDA": 28.9}, {"member": "V", "note": "As the cell repeats, its added Al and V atoms form endless sheets of sites under 4 Å apart. By formal charges, its ions' shifts give a polarisation in µC/cm² of 3.5 in r²SCAN+rVV10, 2 in PBEsol and 0 in the LDA. Its own record lists a doubt.", "r²SCAN+rVV10": 18.0, "PBEsol": 10.8, "LDA": 17.1}], "agreement": {"margin": 0.5, "all methods": {"on_each_member's_sign": {"agree": 4, "disagree": 0}, "on_each_pair's_order": {"agree": 6, "disagree": 0}}, "PBEsol against r²SCAN+rVV10": {"on_each_member's_sign": {"agree": 4, "disagree": 0}, "on_each_pair's_order": {"agree": 6, "disagree": 0}, "mean_difference": -3.17, "mean_absolute_difference_as_percent_of_the_mean_size": 11.5, "mean_absolute_difference_in_changes_between_members_as_percent_of_their_mean_size": 36.4}, "LDA against r²SCAN+rVV10": {"on_each_member's_sign": {"agree": 4, "disagree": 0}, "on_each_pair's_order": {"agree": 6, "disagree": 0}, "mean_difference": 1.3, "mean_absolute_difference_as_percent_of_the_mean_size": 6.3, "mean_absolute_difference_in_changes_between_members_as_percent_of_their_mean_size": 22.9}}}, {"quantity": "the permittivity between fields of ±1 MV/cm along the most polarisable axis", "methods_and_checks": ["DFT in VASP at 0 K, in small ordered cells, from structures that the learned potential PET-MAD proposed. Each functional has its own relaxations. Of the checks against measurements that bear on such cells, r²SCAN+rVV10 passed none and missed 1, as the members' records say. A doped cell is one arrangement in one shape of cell, either of which can decide the sign of a change."], "members": [{"member": "P", "note": "Its own record lists a doubt.", "r²SCAN+rVV10": 41.4, "PBEsol": 41.8, "LDA": 35.4}, {"member": "Sb", "note": "As the cell repeats, its added Al and Sb atoms form endless sheets of sites under 4 Å apart.", "r²SCAN+rVV10": 37.3, "PBEsol": 40.0, "LDA": 34.6}, {"member": "Ta", "note": "As the cell repeats, its added Al and Ta atoms form endless sheets of sites under 4 Å apart.", "r²SCAN+rVV10": 42.8, "PBEsol": 46.7, "LDA": 40.4}, {"member": "V", "note": "As the cell repeats, its added Al and V atoms form endless sheets of sites under 4 Å apart. The field switches it in r²SCAN+rVV10 and PBEsol. Its own record lists a doubt.", "r²SCAN+rVV10": 98.8, "PBEsol": 95.0, "LDA": 65.7}], "agreement": {"margin": 2.0, "all methods": {"on_each_member's_sign": {"agree": 4, "disagree": 0}, "on_each_pair's_order": {"agree": 4, "disagree": 0, "too_close_to_tell": 2}}, "PBEsol against r²SCAN+rVV10": {"on_each_member's_sign": {"agree": 4, "disagree": 0}, "on_each_pair's_order": {"agree": 4, "disagree": 0, "too_close_to_tell": 2}, "mean_difference": 0.8, "mean_absolute_difference_as_percent_of_the_mean_size": 4.9, "mean_absolute_difference_in_changes_between_members_as_percent_of_their_mean_size": 13.7}, "LDA against r²SCAN+rVV10": {"on_each_member's_sign": {"agree": 4, "disagree": 0}, "on_each_pair's_order": {"agree": 4, "disagree": 0, "too_close_to_tell": 2}, "mean_difference": -11.0, "mean_absolute_difference_as_percent_of_the_mean_size": 20.1, "mean_absolute_difference_in_changes_between_members_as_percent_of_their_mean_size": 51.3}}}, {"quantity": "the gap, in eV", "methods_and_checks": ["DFT in VASP at 0 K, in small ordered cells, from structures that the learned potential PET-MAD proposed. Each functional has its own relaxations, but for the hybrids and any G₀W₀, which are on the r²SCAN+rVV10 structures. Of the checks against measurements that bear on such cells, HSE06 passed 1 and missed none, as the members' records say. A doped cell is one arrangement in one shape of cell, either of which can decide the sign of a change."], "members": [{"member": "P", "note": "Its own record lists a doubt.", "r²SCAN+rVV10": 2.49, "PBEsol": 2.1, "LDA": 2.07, "HSE06": 3.62, "dielectric-dependent hybrid": 3.77}, {"member": "Sb", "note": "As the cell repeats, its added Al and Sb atoms form endless sheets of sites under 4 Å apart.", "r²SCAN+rVV10": 2.52, "PBEsol": 2.15, "LDA": 2.12, "HSE06": 3.73, "dielectric-dependent hybrid": 3.71}, {"member": "Ta", "note": "As the cell repeats, its added Al and Ta atoms form endless sheets of sites under 4 Å apart.", "r²SCAN+rVV10": 2.52, "PBEsol": 2.14, "LDA": 2.12, "HSE06": 3.69, "dielectric-dependent hybrid": 3.64}, {"member": "V", "note": "As the cell repeats, its added Al and V atoms form endless sheets of sites under 4 Å apart. Its own record lists a doubt.", "r²SCAN+rVV10": 1.99, "PBEsol": 1.74, "LDA": 1.71, "HSE06": 3.1, "dielectric-dependent hybrid": 3.0}], "agreement": {"margin": 0.02, "all methods": {"on_each_member's_sign": {"agree": 4, "disagree": 0}, "on_each_pair's_order": {"agree": 3, "disagree": 2, "too_close_to_tell": 1}}, "PBEsol against r²SCAN+rVV10": {"on_each_member's_sign": {"agree": 4, "disagree": 0}, "on_each_pair's_order": {"agree": 5, "disagree": 0, "too_close_to_tell": 1}, "mean_difference": -0.348, "mean_absolute_difference_as_percent_of_the_mean_size": 14.6, "mean_absolute_difference_in_changes_between_members_as_percent_of_their_mean_size": 26.5}, "LDA against r²SCAN+rVV10": {"on_each_member's_sign": {"agree": 4, "disagree": 0}, "on_each_pair's_order": {"agree": 5, "disagree": 0, "too_close_to_tell": 1}, "mean_difference": -0.375, "mean_absolute_difference_as_percent_of_the_mean_size": 15.8, "mean_absolute_difference_in_changes_between_members_as_percent_of_their_mean_size": 25.9}, "HSE06 against r²SCAN+rVV10": {"on_each_member's_sign": {"agree": 4, "disagree": 0}, "on_each_pair's_order": {"agree": 5, "disagree": 0, "too_close_to_tell": 1}, "mean_difference": 1.16, "mean_absolute_difference_as_percent_of_the_mean_size": 48.5, "mean_absolute_difference_in_changes_between_members_as_percent_of_their_mean_size": 21.0}, "dielectric-dependent hybrid against r²SCAN+rVV10": {"on_each_member's_sign": {"agree": 4, "disagree": 0}, "on_each_pair's_order": {"agree": 3, "disagree": 2, "too_close_to_tell": 1}, "mean_difference": 1.15, "mean_absolute_difference_as_percent_of_the_mean_size": 48.3, "mean_absolute_difference_in_changes_between_members_as_percent_of_their_mean_size": 54.3}}}]}